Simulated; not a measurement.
{"formula": "C9H20Cl4N4O2Si", "space_group": "P2_1", "property": "relaxed structure and formation energy", "method": {"name": "r²SCAN+rVV10", "program": "dft", "known_error": "On molecular and organic crystals with hydrogen in our tests, none with a Hubbard U, it put 14 formation energies 0.1 eV per atom below their measured enthalpies, and made volumes 5% too small, on average. Its competing phases and elements may have used any of our builds. Put on one zero, their energies agreed within 0.13 meV per atom in nine of ten, but about one magnetic run in fifty ended in another state."}, "notes": ["The hull is built from a list of measured and predicted phases of these elements, in the same method. Most of those were relaxed by a learned potential and then loosely by DFT, which in a few left the potential's cell as it was.", "The formation energy leaves out zero-point energy, which matters with so much hydrogen.", "The cohesive energy is relative to free atoms, and not to free molecules.", "An organic compound can lie far above the hull and still keep, since its bonds change only over high barriers.", "The groups are judged by their atoms' distances, and leave out bonds to metals.", "A label such as N1 counts that element's sites, in the structure's order.", "Our list of phases has no other structure of this formula, so none was compared.", "In a crystal of molecules, the gap in r²SCAN+rVV10 was typically 35 to 45% narrower than by G₀W₀ in our tests."], "caution": "Some of these results are doubtful; see the notes after them.", "values": {"formation_energy_eV_per_atom": -0.275, "energy_above_hull_meV_per_atom": 410, "cohesive_energy_eV_per_atom": 4.05, "band_gap_eV": 3.95, "gap_is_direct": false, "least_direct_gap_eV": 4.04, "density_g_per_cm3": 1.56, "volume_Å3_per_atom": 10.25, "magnetic_order": "none", "covalent_groups_of_non_metals_per_formula_unit": {"C8H19N4O2Si": 1, "CHCl3": 1}, "dimensions_of_bonding": 0, "is_polar": true, "nearest_neighbours_Å": {"H–C": 1.08, "N–C": 1.28, "C–O": 1.31, "N–N": 1.46, "Si–O": 1.73, "C–Cl": 1.77, "H–Cl": 2.37}, "neighbours": {"N1 and N2": "1 C at 1.28 to 1.29 Å and 1 N at 1.46 Å (C–N–N 108 to 114°)", "N3": "1 N at 1.46 Å and 3 C (1 at 1.49, 1 at 1.50 and 1 at 1.51 Å)", "N4": "1 N at 1.46 Å, 2 C at 1.48 and 1.49 Å and 1 Si at 2.13 Å", "H1, H2, H3, H4, H5, H6, H7, H8, H9, H10, H11, H12, H13, H14, H15, H16, H17, H18, H19 and H20": "1 C at 1.08 to 1.10 Å", "Si": "2 O at 1.73 and 1.76 Å, 2 C at 1.85 and 1.89 Å and 1 N at 2.13 Å", "C1, C2, C6 and C7": "3 H at 1.08 to 1.09 Å and 1 N at 1.48 to 1.50 Å", "C3 and C5": "1 H at 1.09 Å, 1 N at 1.28 to 1.29 Å and 1 O at 1.31 to 1.32 Å (N–C–O 124 to 130°)", "C4": "2 H at 1.09 and 1.10 Å (108° apart), 1 N at 1.51 Å and 1 Si at 1.89 Å (N–C–Si 114°)", "C8": "3 H at 1.09 Å and 1 Si at 1.85 Å", "C9": "1 H at 1.09 Å and 3 Cl (1 at 1.77 and 2 at 1.78 Å)", "O1 and O2": "1 C at 1.31 to 1.32 Å and 1 Si at 1.73 to 1.76 Å (C–O–Si 116 to 128°)", "Cl1, Cl2 and Cl3": "1 C at 1.77 to 1.78 Å", "Cl4": "1 H at 2.37 Å"}, "lowest_mixture_of_other_formulas": [{"formula": "NH4Cl", "space_group": "P-43m", "share_of_atoms": 0.6, "formation_energy_eV_per_atom": -0.706, "structure_is_from": "the Materials Project"}, {"formula": "C", "share_of_atoms": 0.2}, {"formula": "CH4", "space_group": "I-43m", "share_of_atoms": 0.125, "formation_energy_eV_per_atom": -0.258, "structure_is_from": "the Materials Project"}, {"formula": "SiO2", "space_group": "P3_221", "share_of_atoms": 0.075, "formation_energy_eV_per_atom": -3.055, "structure_is_from": "the Materials Project"}], "energy_above_that_mixture_meV_per_atom": 410}, "structure": {"cell": {"a": 6.032, "b": 21.054, "c": 6.543, "beta": 99.34}, "sites": [["N", "2a", 0.0093, 0, 0.2825], ["N", "2a", 0.0363, 0.2321, 0.4331], ["N", "2a", 0.1226, 0.4872, 0.5534], ["N", "2a", 0.0937, 0.2947, 0.3614], ["H", "2a", -0.06, 0.3552, 0.1221], ["H", "2a", 0.146, 0.775, 0.9028], ["H", "2a", 0.0782, 0.5832, 0.4712], ["H", "2a", 0.1048, 0.9259, 0.6205], ["H", "2a", 0.1226, 0.0295, 0.6674], ["H", "2a", 0.0898, 0.6988, 0.3149], ["H", "2a", 0.1582, 0.5319, 0.2746], ["H", "2a", 0.115, 0.9629, 0.033], ["H", "2a", 0.1745, 0.4222, 0.3263], ["H", "2a", 0.2443, 0.8246, 0.7151], ["H", "2a", 0.2467, 0.2567, 0.1206], ["H", "2a", 0.3922, 0.5443, 0.6859], ["H", "2a", 0.4108, 0.4642, 0.773], ["H", "2a", 0.4624, 0.2821, 0.7317], ["H", "2a", 0.3436, 0.3338, 0.2105], ["H", "2a", 0.4932, 0.3552, 0.8692], ["H", "2a", 0.4621, 0.4838, 0.5152], ["H", "2a", 0.4258, 0.2646, 0.3629], ["H", "2a", 0.4591, 0.5594, 0.0731], ["H", "2a", 0.5401, 0.3516, 0.6101], ["Si", "2a", 0.1359, 0.3534, 0.6304], ["C", "2a", 0.1028, 0.8139, 0.7935], ["C", "2a", 0.0536, 0.5373, 0.3946], ["C", "2a", 0.032, 0.7395, 0.3935], ["C", "2a", 0.0725, 0.4234, 0.4503], ["C", "2a", 0.0176, 0.9534, 0.1569], ["C", "2a", 0.367, 0.495, 0.6388], ["C", "2a", 0.291, 0.287, 0.2567], ["C", "2a", 0.4351, 0.3334, 0.7183], ["C", "2a", 0.5031, 0.6097, 0.0703], ["O", "2a", 0.0706, 0.3968, 0.8433], ["O", "2a", 0.0375, 0.7949, 0.2988], ["Cl", "2a", 0.241, 0.1154, 0.0273], ["Cl", "2a", 0.2892, 0.6522, 0.9077], ["Cl", "2a", 0.4647, 0.1379, 0.6705], ["Cl", "2a", 0.471, 0.9518, 0.8331]], "relaxed_in": "r²SCAN+rVV10", "before_relaxation": {"source": "a measured one from the Crystallography Open Database", "space_group": "P2_1", "cell": {"a": 6.131, "b": 21.369, "c": 6.79, "beta": 98.5}, "sites": [["N", "2a", 0.0492, 0, 0.3277], ["N", "2a", 0.0512, 0.2345, 0.4218], ["N", "2a", 0.0987, 0.4873, 0.5276], ["N", "2a", 0.1232, 0.2956, 0.3575], ["H", "2a", 0.0176, 0.3486, 0.1132], ["H", "2a", 0.0516, 0.7766, 0.9143], ["H", "2a", 0.0663, 0.5776, 0.4295], ["H", "2a", 0.0866, 0.9209, 0.6424], ["H", "2a", 0.1107, 0.0313, 0.6907], ["H", "2a", 0.1201, 0.7095, 0.379], ["H", "2a", 0.1395, 0.5306, 0.2677], ["H", "2a", 0.1609, 0.9647, 0.1073], ["H", "2a", 0.1684, 0.4187, 0.3329], ["H", "2a", 0.1798, 0.8216, 0.7819], ["H", "2a", 0.3411, 0.2517, 0.2026], ["H", "2a", 0.3469, 0.5383, 0.6854], ["H", "2a", 0.3657, 0.4649, 0.7324], ["H", "2a", 0.3939, 0.2901, 0.7597], ["H", "2a", 0.3938, 0.3245, 0.2383], ["H", "2a", 0.418, 0.3578, 0.8613], ["H", "2a", 0.4316, 0.4915, 0.5288], ["H", "2a", 0.4528, 0.2758, 0.4172], ["H", "2a", 0.4589, 0.5662, 0.0778], ["H", "2a", 0.4951, 0.3469, 0.6488], ["Si", "2a", 0.1079, 0.356, 0.6105], ["C", "2a", 0.0362, 0.812, 0.8216], ["C", "2a", 0.0437, 0.5359, 0.37], ["C", "2a", 0.0556, 0.7445, 0.4344], ["C", "2a", 0.0651, 0.4232, 0.4312], ["C", "2a", 0.0705, 0.9556, 0.206], ["C", "2a", 0.3307, 0.4963, 0.6271], ["C", "2a", 0.3471, 0.2861, 0.2988], ["C", "2a", 0.3863, 0.3353, 0.7346], ["C", "2a", 0.4989, 0.6115, 0.0713], ["O", "2a", 0.0155, 0.3992, 0.8016], ["O", "2a", 0.0834, 0.8002, 0.3564], ["Cl", "2a", 0.2692, 0.1173, 0.0488], ["Cl", "2a", 0.2762, 0.6509, 0.932], ["Cl", "2a", 0.4493, 0.1407, 0.6835], ["Cl", "2a", 0.4828, 0.9533, 0.8457]]}}, "measured": ["Measured at 173 K: a = 6.131 Å, b = 21.369 Å, c = 6.790 Å and β = 98.50° (Journal of the American Chemical Society, 2001; COD 4115557). The relaxed volume is 6.8% smaller. In the measured cell, the relaxed fractional coordinates put the farthest atom 0.75 Å from its measured place."], "notes_on_the_results": {"notes": ["DFT reaches this structure both by itself and after a learned potential has taken the relaxation's first steps. No distortion of lower symmetry was looked for, except any that an order of spins or orbitals brings, so the crystal may be unstable against one.", "The crystal's relaxation moved far from the starting structure.", "Its volume ends 7% smaller than in the measured structure from which it began. The calculation leaves out thermal and zero-point expansion.", "The strongest bonds, judged by their lengths, form separate H₁₉SiC₈O₂N₄ and CHCl₃ groups and single Cl atoms, and the shortest contact between those is H–O at 2.28 Å. That joins two of one kind of part, and not parts of different kinds. Between atoms other than H it is N–Cl at 3.20 Å.", "The formation energy is relative to N₂ molecules, H₂ molecules, diamond Si, graphite, O₂ molecules and Cl₂ molecules.", "No moments survive from a start with parallel spins.", "The band gap is indirect, from the zone-boundary point k = (0.5, 0, 0) to the zone-boundary point k = (0, 0, 0.5). The least direct gap lies at the zone-boundary point k = (0, 0, 0.5). Here k is in the reciprocal axes of the conventional cell."]}, "run_times": {"relaxation_and_ground_state": ["The learned potential PET-MAD, first guess at the structure, which DFT may not use (80 atoms): 87 s on 4 vCPUs (AMD EPYC).", "r²SCAN+rVV10 single point, 2 runs (80 atoms, 12 k-points, spin-polarised): 24 to 54 s each on 16 vCPUs.", "r²SCAN+rVV10 relaxation, 3 runs (80 atoms): from 29 s (48 k-points, 2 steps) to 69 s (12 k-points, 16 steps) on 16 vCPUs (AMD EPYC), summing to 2.4 min.", "r²SCAN+rVV10 single point with band energies, 3 runs (80 atoms, 16 k-points): from 27 s (bands at 11 k-points) to 49 s (bands at 67 k-points) on 16 vCPUs (AMD EPYC), summing to 1.9 min.", "Together these used 96 vCPU-minutes."]}}